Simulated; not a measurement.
{"material": "amorphous SiO₂/largely crystalline HfO₂ with an oxide layer of 50% La and 50% Pa", "family": "dipole layers between amorphous silica and largely crystalline hafnia", "design": {"dopant": "La", "codopant": "Pa", "share": 50}, "added_cations_1e14_per_cm2": {"La": 3.63, "Pa": 3.63}, "method": "Learned potentials made this structure. NEP89 quenched the two films, and PET-MAD relaxed them, and then, with every mass set to 25 u, melted the middle of the stack at 5000 K, held it at 3200 K for 4.5 ps, cooled it to 1400 K in 9 ps and then to 100 K, and relaxed it. r²SCAN at 500 eV (PAW, Γ point, dipole correction) then relaxed it for up to 12 steps, towards 0.12 eV/Å. Atoms tagged 0 stayed where the potentials put them, and those tagged 2 moved as one body. The undoped stacks' and crystalline oxides' values were calculated beforehand in the DFT code, with the same PAW files. A threshold shift is the vacuum step of a blank, which is the same stack with a layer of HfO₂, less this stack's.", "check_against_measurements": "This method missed its check: for six elements, differences between mean shifts were 0.32 V off, where 0.25 was allowed and predicting no change gives 0.44. That supports a large change's direction, and not its size. The other quantities are unchecked. No measured shift was compared for Pa.", "limits": "There is no silicon channel, gate metal or fixed charge, and the layer was put at the interface by hand. The potentials have no explicit long-range electrostatics. PET-MAD's energies favour large dipoles more than r²SCAN's do, so it probably exaggerates differences between layers. The slab's free faces can set its gap. The melt's height is fixed by an assumed volume for each oxide, which the added thickness mostly repeats.", "note": "This is one small glass. Its step scatters from glass to glass by 0.6 to 1.2 V, depending on the layer, so only the mean of many is a prediction. A state's shares are as the DFT code divides it among the atoms, and another division would give other shares.", "zero_of_the_shifts": "The blank only adds HfO₂ to HfO₂, which should shift nothing, yet its vacuum step lies 0.26 ± 0.05 V from that of the stack with no layer, for an unknown cause. So the zero of these shifts is unsure by about that much, and those from the blank were mostly more negative than the measured ones.", "threshold_shift_of_all_cells_V": {"mean": -0.387, "standard_error": 0.07, "cells": 128, "mean_from_the_stack_with_no_layer": -0.122}, "r2SCAN": {"vacuum_step_hafnia_less_silica_eV": -1.839, "slab_gap_eV": 2.131, "highest_filled_state_shares": {"Si": 0.02, "O": 0.81, "Hf": 0.0, "La": 0.17, "Pa": 0.0}, "lowest_empty_state_shares": {"Si": 0.0, "O": 0.12, "Hf": 0.02, "La": 0.0, "Pa": 0.86}, "threshold_shift_V": 0.223, "largest_force_left_eV_per_angstrom": 0.128, "dopants": {"La": {"effective_coordination_number": 3.5, "oxygen_bond_angstrom": 2.272, "share_of_its_oxygens_on_Si": 0.64, "share_of_its_oxygens_on_Hf": 0.14}, "Pa": {"effective_coordination_number": 4.9, "oxygen_bond_angstrom": 2.156, "share_of_its_oxygens_on_Si": 0.48, "share_of_its_oxygens_on_Hf": 0.52}}, "Si_O_Si_bridges": 38, "oxygens_on_one_Si": 20, "O_O_bonds": 0}, "structure_from_the_learned_potentials": {"cell_angstrom": [10.5, 10.5, 30.0], "elements": "Si O Si O O O O O O Si O O O O Si Si O Si O Si O O O O Si O Si Si O O Si O O Si Si Si O O O Si O Si O O O Si Si Si Si O O O O O O O O O O O Si Si O O Si O O Si O O O O Hf O O O O O O O O O O O Hf Hf Hf O Hf O O O O O Hf Hf O O Hf O Hf O O O Hf O O O O Hf Hf O O Hf O O O O Hf Hf O O Hf Hf O O Hf O O Hf O O O Hf Hf O O O Hf O Hf O Hf O O La O O O La O Pa O Pa O O Pa O O O O La O O La Pa O O", "tags": "111010101100101011100001100001100000100110101101111001101110001000011100111121222112111212221112212122221211222122212111211211122111122112212222111111111111111111111111", "positions_angstrom": [[7.038, 10.314, 11.57], [10.455, 0.97, 10.402], [3.581, 6.876, 16.266], [9.895, 1.526, 6.303], [4.537, 10.404, 16.817], [2.95, 8.216, 5.581], [1.935, 10.075, 11.812], [3.954, 6.67, 9.006], [9.689, 9.88, 16.25], [7.749, 7.89, 13.027], [7.539, 0.433, 5.535], [5.524, 9.154, 5.506], [2.938, 2.507, 15.034], [8.316, 4.594, 7.947], [9.214, 6.55, 10.592], [4.426, 3.384, 8.829], [1.83, 5.116, 12.408], [7.01, 5.375, 8.621], [1.452, 3.142, 10.62], [0.412, 2.685, 6.846], [1.203, 8.597, 7.492], [1.874, 0.763, 8.471], [1.94, 2.366, 6.43], [7.814, 6.021, 9.937], [4.374, 2.98, 14.395], [10.326, 4.081, 6.281], [7.068, 9.426, 5.976], [8.041, 10.284, 8.576], [0.317, 2.795, 8.475], [6.297, 6.735, 8.014], [2.508, 2.11, 16.597], [9.375, 7.399, 7.527], [2.1, 6.208, 7.076], [9.219, 7.242, 5.909], [4.06, 9.236, 6.236], [2.875, 1.327, 7.281], [5.664, 0.584, 11.507], [3.12, 4.274, 8.501], [8.546, 5.795, 5.584], [8.286, 9.376, 15.628], [8.585, 8.873, 14.069], [1.636, 7.568, 6.303], [6.738, 8.857, 12.263], [5.764, 4.244, 8.476], [7.25, 0.097, 15.962], [5.141, 3.463, 11.694], [8.265, 1.59, 6.412], [5.135, 7.73, 8.69], [1.159, 4.736, 10.955], [4.522, 2.825, 10.323], [7.78, 10.043, 10.115], [0.289, 7.352, 5.376], [3.415, 0.221, 6.237], [10.019, 2.937, 13.857], [5.454, 8.51, 10.008], [9.588, 9.929, 8.24], [5.623, 2.281, 15.145], [4.244, 2.67, 12.829], [2.514, 6.472, 15.097], [7.849, 1.303, 7.99], [10.303, 8.498, 8.29], [2.657, 5.803, 8.55], [1.642, 5.792, 9.793], [7.112, 9.356, 7.608], [8.732, 4.411, 6.403], [4.313, 8.902, 7.787], [8.168, 8.371, 5.375], [0.944, 1.883, 9.61], [6.692, 3.382, 11.983], [10.119, 7.807, 9.822], [4.19, 2.051, 7.926], [7.878, 3.098, 5.91], [4.263, 9.385, 18.517], [2.229, 5.661, 18.91], [0.646, 5.853, 21.062], [0.623, 7.911, 17.191], [0.689, 4.145, 24.624], [3.34, 8.004, 17.395], [4.19, 4.146, 24.624], [0.69, 9.395, 24.625], [9.442, 1.736, 22.615], [4.877, 7.277, 15.304], [7.646, 4.356, 15.108], [7.69, 9.394, 24.624], [7.632, 9.572, 19.388], [5.813, 1.293, 16.929], [5.821, 7.092, 20.475], [4.192, 9.394, 24.624], [2.328, 6.985, 20.503], [5.941, 9.711, 22.805], [5.939, 1.738, 22.615], [9.442, 9.711, 22.804], [7.762, 5.767, 20.891], [6.086, 8.334, 18.807], [0.652, 4.386, 18.417], [2.44, 8.244, 24.195], [4.187, 6.954, 24.562], [3.567, 7.934, 12.21], [9.441, 2.994, 24.197], [9.074, 8.301, 18.727], [4.191, 5.579, 23.094], [7.693, 4.145, 24.625], [7.693, 6.952, 24.565], [4.192, 1.704, 24.571], [9.557, 7.186, 20.541], [2.44, 4.463, 22.806], [7.668, 8.281, 20.867], [7.689, 5.545, 17.445], [9.442, 4.458, 22.802], [5.941, 2.994, 24.198], [9.442, 8.243, 24.196], [7.674, 0.494, 20.943], [0.691, 6.952, 24.569], [4.192, 0.332, 23.099], [2.435, 6.99, 22.611], [4.326, 0.529, 20.981], [0.692, 1.704, 24.57], [4.097, 5.764, 20.966], [7.75, 4.496, 19.272], [9.353, 6.839, 17.263], [2.442, 1.742, 22.616], [6.054, 0.412, 18.878], [9.337, 1.75, 20.449], [2.441, 2.996, 24.199], [0.66, 0.903, 20.941], [5.871, 5.487, 19.233], [2.562, 1.48, 20.464], [5.942, 4.462, 22.806], [5.942, 6.987, 22.613], [5.969, 1.816, 20.432], [6.237, 2.991, 18.489], [1.945, 3.075, 19.431], [9.578, 3.248, 19.085], [7.692, 0.329, 23.097], [0.69, 5.581, 23.095], [4.2, 5.515, 17.013], [4.003, 8.172, 20.244], [7.691, 1.702, 24.567], [0.692, 0.331, 23.098], [9.612, 5.799, 19.039], [7.693, 5.578, 23.095], [9.444, 6.987, 22.613], [5.941, 8.244, 24.195], [2.442, 9.715, 22.807], [6.958, 6.657, 13.658], [10.37, 9.855, 11.899], [10.449, 5.29, 16.657], [7.629, 3.0, 20.695], [2.542, 10.432, 19.088], [7.889, 2.43, 13.637], [8.929, 7.394, 11.983], [0.56, 9.773, 17.933], [8.237, 0.506, 12.405], [6.466, 5.78, 15.609], [4.684, 5.049, 11.685], [1.502, 3.358, 16.875], [3.773, 6.306, 13.106], [7.892, 7.875, 16.221], [4.288, 2.981, 20.476], [4.613, 4.607, 14.47], [9.281, 0.391, 18.938], [3.842, 10.018, 10.727], [0.789, 8.272, 20.116], [1.663, 0.754, 16.713], [0.867, 4.291, 14.661], [4.07, 4.324, 18.872], [3.884, 2.378, 17.46], [10.082, 5.231, 10.996]]}, "structure_after_r2SCAN": {"cell_angstrom": [10.5, 10.5, 30.0], "elements": "Si O Si O O O O O O Si O O O O Si Si O Si O Si O O O O Si O Si Si O O Si O O Si Si Si O O O Si O Si O O O Si Si Si Si O O O O O O O O O O O Si Si O O Si O O Si O O O O Hf O O O O O O O O O O O Hf Hf Hf O Hf O O O O O Hf Hf O O Hf O Hf O O O Hf O O O O Hf Hf O O Hf O O O O Hf Hf O O Hf Hf O O Hf O O Hf O O O Hf Hf O O O Hf O Hf O Hf O O La O O O La O Pa O Pa O O Pa O O O O La O O La Pa O O", "tags": "111010101100101011100001100001100000100110101101111001101110001000011100111121222112111212221112212122221211222122212111211211122111122112212222111111111111111111111111", "positions_angstrom": [[7.027, 10.276, 11.534], [10.598, 0.903, 10.444], [3.655, 6.319, 16.503], [9.895, 1.526, 6.303], [4.689, 9.744, 16.926], [2.95, 8.216, 5.581], [1.909, 9.752, 12.015], [3.954, 6.67, 9.006], [9.903, 9.327, 16.224], [7.598, 7.769, 12.98], [7.539, 0.433, 5.535], [5.524, 9.154, 5.506], [3.247, 1.973, 15.029], [8.316, 4.594, 7.947], [9.193, 6.511, 10.569], [4.426, 3.384, 8.829], [1.888, 5.045, 12.428], [7.002, 5.363, 8.6], [1.473, 3.143, 10.607], [0.412, 2.685, 6.846], [1.203, 8.597, 7.492], [1.874, 0.763, 8.471], [1.94, 2.366, 6.43], [7.793, 5.988, 9.922], [4.682, 2.577, 14.469], [10.326, 4.081, 6.281], [7.068, 9.426, 5.976], [8.041, 10.284, 8.576], [0.317, 2.795, 8.475], [6.296, 6.717, 7.964], [2.727, 1.437, 16.534], [9.375, 7.399, 7.527], [2.1, 6.208, 7.076], [9.219, 7.242, 5.909], [4.06, 9.236, 6.236], [2.875, 1.327, 7.281], [5.669, 0.558, 11.387], [3.12, 4.274, 8.501], [8.546, 5.795, 5.584], [8.462, 8.855, 15.675], [8.512, 8.628, 14.063], [1.636, 7.568, 6.303], [6.674, 8.844, 12.255], [5.764, 4.244, 8.476], [7.417, -0.557, 16.257], [5.257, 3.292, 11.676], [8.265, 1.59, 6.412], [5.145, 7.713, 8.652], [1.186, 4.728, 10.96], [4.493, 2.829, 10.328], [7.835, 10.014, 10.125], [0.289, 7.352, 5.376], [3.415, 0.221, 6.237], [10.242, 2.476, 13.724], [5.515, 8.452, 9.98], [9.588, 9.929, 8.24], [5.924, 1.824, 15.205], [4.545, 2.405, 12.88], [2.636, 5.857, 15.31], [7.849, 1.303, 7.99], [10.303, 8.498, 8.29], [2.657, 5.803, 8.55], [1.662, 5.806, 9.815], [7.112, 9.356, 7.608], [8.732, 4.411, 6.403], [4.313, 8.902, 7.787], [8.168, 8.371, 5.375], [0.983, 1.868, 9.588], [6.836, 3.297, 11.746], [10.094, 7.784, 9.827], [4.19, 2.051, 7.926], [7.878, 3.098, 5.91], [4.454, 8.826, 18.695], [2.386, 4.926, 18.849], [0.824, 5.1, 20.994], [0.686, 7.206, 16.946], [0.868, 3.359, 24.559], [3.298, 7.441, 17.631], [4.37, 3.36, 24.559], [0.869, 8.608, 24.56], [9.621, 0.95, 22.55], [4.896, 6.869, 15.544], [8.077, 4.54, 14.767], [7.869, 8.607, 24.559], [7.842, 8.831, 19.296], [5.956, 0.67, 16.968], [6.023, 6.374, 20.426], [4.371, 8.608, 24.559], [2.49, 6.257, 20.419], [6.12, 8.925, 22.74], [6.118, 0.952, 22.55], [9.621, 8.925, 22.739], [7.998, 5.013, 20.841], [6.231, 7.628, 18.78], [0.819, 3.634, 18.368], [2.619, 7.458, 24.13], [4.366, 6.168, 24.497], [3.796, 7.781, 12.532], [9.62, 2.208, 24.132], [9.25, 7.514, 18.65], [4.37, 4.793, 23.029], [7.872, 3.358, 24.56], [7.872, 6.166, 24.5], [4.371, 0.918, 24.506], [9.73, 6.423, 20.466], [2.619, 3.677, 22.741], [7.854, 7.538, 20.791], [7.772, 4.858, 17.375], [9.62, 3.672, 22.737], [6.12, 2.208, 24.133], [9.62, 7.457, 24.131], [7.873, -0.269, 20.882], [0.87, 6.166, 24.504], [4.371, -0.454, 23.034], [2.614, 6.204, 22.546], [4.498, -0.29, 20.849], [0.87, 0.917, 24.505], [4.226, 4.96, 20.867], [7.936, 3.755, 19.212], [9.506, 6.064, 17.182], [2.622, 0.955, 22.551], [6.252, -0.295, 18.879], [9.532, 0.973, 20.379], [2.62, 2.21, 24.134], [0.847, 0.192, 20.913], [6.082, 4.724, 19.282], [2.734, 0.782, 20.42], [6.121, 3.675, 22.741], [6.121, 6.201, 22.548], [6.177, 1.094, 20.404], [6.408, 2.266, 18.494], [2.145, 2.385, 19.393], [9.759, 2.485, 19.029], [7.871, -0.457, 23.032], [0.869, 4.795, 23.03], [4.418, 5.014, 17.196], [4.206, 7.422, 20.299], [7.87, 0.916, 24.502], [0.871, -0.455, 23.033], [9.771, 5.029, 18.96], [7.872, 4.792, 23.03], [9.623, 6.2, 22.548], [6.12, 7.458, 24.13], [2.621, 8.929, 22.742], [6.671, 6.625, 13.631], [10.342, 9.772, 11.931], [10.612, 4.518, 16.617], [7.83, 2.258, 20.656], [2.635, 9.775, 19.053], [8.053, 2.469, 13.451], [8.8, 7.283, 11.966], [0.823, 9.008, 17.8], [8.188, 0.428, 12.453], [6.62, 5.522, 15.584], [4.734, 4.85, 11.892], [1.663, 2.625, 16.824], [3.866, 6.069, 13.29], [8.137, 7.285, 16.152], [4.466, 2.201, 20.454], [4.922, 4.199, 14.627], [9.539, -0.411, 18.908], [3.872, 9.722, 10.994], [0.968, 7.514, 20.002], [1.934, 0.045, 16.621], [1.144, 3.727, 14.615], [4.249, 3.633, 18.91], [4.057, 1.737, 17.46], [10.101, 5.223, 11.006]]}, "run_times": ["melt and quench of 2 cells with the learned potential PET-MAD, 64 runs (168 atoms): 1,933 to 6,230 s each on 4 vCPUs (AMD EPYC, Intel Xeon).", "r²SCAN relaxation, 128 runs (168 atoms): 371 to 2,107 s each on 16 vCPUs (AMD EPYC, Intel Xeon).", "HSE06 single point, 4 runs (168 atoms): 621 to 896 s each on 16 vCPUs (AMD EPYC, Intel Xeon)."]}